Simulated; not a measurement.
{"formula": "Ti2Ni3Al", "space_group": "Cmmm", "property": "magnetic ground state among collinear orders", "method": {"name": "r²SCAN", "program": "dft", "known_error": "On metals of V to Ni other than oxides and halides in our tests, it told rightly whether a magnet has a net moment or is an antiferromagnet in 82 of 96, made strong magnets' net moments 14% too large on average, and gave moments to 13 of 22 that have no magnetic order. Its competing phases and elements may have used any of our builds. Put on one zero, their energies agreed within 0.13 meV per atom in nine of ten, but about one magnetic run in fifty ended in another state."}, "values": {"magnetic_order": "none", "kind_of_order_is_decided_in_this_method": true, "net_moment_μB_per_formula_unit": 0.0}, "structure": {"cell": {"a": 4.15, "b": 12.528, "c": 2.988}, "sites": [["Ti", "4i", 0, 0.3378, 0], ["Ni", "2c", 0.5, 0, 0.5], ["Ni", "4j", 0, 0.1768, 0.5], ["Al", "2a", 0, 0, 0]], "relaxed_in": "r²SCAN", "starting_structure": "a calculated one from the Alexandria database"}, "ground_state": {"method": "r²SCAN", "program": "dft", "energy_above_hull_meV_per_atom": 96}, "notes_on_the_results": {"notes": ["No lower state came from starting with parallel or opposed spins."]}}